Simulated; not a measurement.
{"formula": "KCaP3O9", "space_group": "P-6c2", "property": "spin–orbit splittings at the band edges", "method": {"name": "r²SCAN with spin–orbit coupling", "program": "dft", "known_error": "In our tests on 11 semiconductors with no atom heavier than tellurium, r²SCAN's split-off energies were typically 5% under the measured ones (in Carrier and Wei, arXiv:cond-mat/0403409), while its gaps are usually too narrow, and its spin splittings have had only one test against measurement (Sakano et al., arXiv:1205.3005)."}, "notes": ["The bands, and so the gap, were made self-consistent with spin–orbit coupling, with no atom moved.", "The remaining notes are on the crystal's structure and ground state.", "The gap in r²SCAN is typically 20 to 30% too narrow, by our tests."], "structure": {"cell": {"a": 6.813, "c": 10.429}, "sites": [["K", "2a", 0, 0, 0], ["Ca", "2c", "1/3", "2/3", 0], ["P", "6k", 0.4352, 0.0641, 0.25], ["O", "6k", 0.4402, 0.3016, 0.25], ["O", "12l", 0.0541, 0.3845, 0.1275]], "relaxed_in": "r²SCAN", "starting_structure": "a measured one from the Crystallography Open Database"}, "values": {"r²SCAN_gap_without_the_coupling_eV": 5.86, "r²SCAN_gap_with_the_coupling_eV": 5.86, "valence_top_at": "K", "conduction_bottom_at": "Γ", "valence_spin_splitting_meV": 2, "conduction_spin_splitting_meV": 0, "conduction_spin_splitting_coefficient_α_eV_Å": "under 0.05"}, "ground_state": {"method": "r²SCAN", "program": "dft", "energy_above_hull_meV_per_atom": 1, "magnetic_order": "none"}, "notes_on_the_results": {"notes": ["Without the coupling, neither edge is a threefold level that lies clear of the other bands, so no split-off energy is given.", "Spins at the valence edge: the band's two branches lie 2.5 meV apart. The edge is a valley away from the k-points at which time reversal makes them meet, so it has no linear coefficient.", "Spins at the conduction edge: the band's two branches lie within 1 meV of each other. Near Γ they have no splitting that is linear in k, or one with a coefficient under 0.05 eV Å."]}, "run_times": {"this_property": ["r²SCAN+SOC single point with band energies (28 atoms, 48 k-points, with a search for the band edges over many further k-points): 1.9 min on 16 vCPUs (AMD EPYC)."]}}